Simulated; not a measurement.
{"material": "amorphous Al₂Be₂O₅ on monolayer MoS₂", "family": "amorphous insulators on monolayer channels", "design": {"channel": "MoS2", "host": "Al", "guest": "Be", "share": 0.5, "nitrogen": 0}, "what": "one cell of amorphous Al₂Be₂O₅", "formula": "Al30Be30O75", "method": "Quenched from the melt with the learned potential PET-MAD, which also gave the vibrations, and relaxed with its cell in r²SCAN (our DFT code). The gap with vibrations is from one snapshot, so its difference from the gap at rest is noisy. A gap is at Γ. It passes over one filled level for every 20 anions, and up to as many empty ones that are spread over fewer than ten atoms. The optical permittivity is from r²SCAN in VASP.", "check_against_measurements": {"summary": "This method failed its check, against 20 barriers for holes by photoemission on MoS₂ and WS₂ of one or more layers. A change of insulator was 1.31 eV off (root mean square), where 0.5 was allowed and predicting no change gives 1.28. The values were 1.0 eV off, and the worst, one each of TiO₂ and ZnO, 2.5 eV. Three changes of channel on silica were 0.95 eV off, against 0.57. Six conduction edges by internal photoemission were from 0.4 eV too low to 1.4 eV too high. These figures are from before hydrogen was tethered to the anions in the melt. The channel's gap, which the barrier for electrons subtracts, is unchecked, as are the density, the permittivity and the bonds.", "properties": {}}, "caveats": ["By our own rule, a cell is partly crystallised if its cations' strongest Bragg peak is over half a perfect crystal's. Glassy ones have 0.15 to 0.4 of it, and some lie between.", "The hybrid's gaps of these glasses can miss those of real films by about 2 eV either way. Silica's is 9.9 eV against a measured 8.9 (Afanas'ev and Stesmans, 2000)."], "quench_ps": 14.4, "partly_crystallised": false, "density_g_cm3": 2.567, "optical_permittivity_zz": 2.549, "gap_ev": {"r2scan": 4.753, "hse06": 5.866, "dielectric_dependent_pbe0": 8.032, "dielectric_dependent_pbe0_with_vibrations": 7.605}, "cations": {"Al": {"anions_around": 4.333, "median_bond_angstrom": 1.791}, "Be": {"anions_around": 3.6, "median_bond_angstrom": 1.595}}, "largest_force_left_ev_angstrom": 0.057, "structure_from_learned_potential": {"lattice_angstrom": [[11.372, 0.0, 0.0], [0.0, 11.372, 0.0], [0.0, 0.0, 11.372]], "sites_fractional": [["O", 0.2756, 0.9889, 0.8301], ["Al", 0.214, 0.1115, 0.6086], ["O", 0.6862, 0.5021, 0.0613], ["O", 0.1284, 0.9045, 0.3342], ["Al", 0.9708, 0.2467, 0.6844], ["O", 0.4151, 0.9602, 0.2221], ["Al", 0.2624, 0.583, 0.4576], ["Al", 0.9234, 0.2704, 0.9864], ["Be", 0.6237, 0.3974, 0.5184], ["O", 0.6805, 0.4459, 0.8562], ["Be", 0.2384, 0.9005, 0.7309], ["O", 0.7044, 0.8902, 0.8102], ["O", 0.4819, 0.0928, 0.4163], ["O", 0.9784, 0.7208, 0.2712], ["Be", 0.0146, 0.502, 0.7426], ["O", 0.3657, 0.2228, 0.8697], ["Be", 0.4773, 0.5708, 0.4743], ["Be", 0.2137, 0.6948, 0.7627], ["Be", 0.4768, 0.6634, 0.8345], ["O", 0.036, 0.6361, 0.0359], ["Al", 0.2546, 0.8407, 0.5265], ["O", 0.1934, 0.721, 0.4471], ["Al", 0.3037, 0.9892, 0.1209], ["O", 0.3637, 0.3028, 0.343], ["Be", 0.5541, 0.3782, 0.8448], ["O", 0.2035, 0.0885, 0.189], ["O", 0.1471, 0.2967, 0.2357], ["O", 0.9998, 0.5112, 0.2531], ["Al", 0.6123, 0.7389, 0.6004], ["O", 0.5936, 0.8737, 0.0506], ["O", 0.5453, 0.3252, 0.9971], ["O", 0.9238, 0.5222, 0.4727], ["Al", 0.9412, 0.0005, 0.0194], ["Be", 0.2718, 0.2866, 0.9524], ["O", 0.5596, 0.6639, 0.939], ["Be", 0.1713, 0.4374, 0.6319], ["O", 0.7876, 0.0282, 0.0098], ["Al", 0.7396, 0.1479, 0.1123], ["Al", 0.6211, 0.5416, 0.192], ["O", 0.1504, 0.5659, 0.7319], ["Al", 0.1494, 0.0592, 0.3321], ["Be", 0.283, 0.3012, 0.2342], ["O", 0.5763, 0.6699, 0.4663], ["Al", 0.8709, 0.0969, 0.4033], ["Al", 0.6616, 0.9651, 0.9405], ["Be", 0.6802, 0.3799, 0.0003], ["O", 0.8033, 0.6981, 0.4479], ["O", 0.7044, 0.4825, 0.5897], ["O", 0.9661, 0.2222, 0.8493], ["O", 0.5267, 0.6753, 0.176], ["O", 0.1748, 0.1803, 0.9579], ["Al", 0.2949, 0.4915, 0.8026], ["O", 0.3688, 0.5522, 0.3421], ["O", 0.9048, 0.1689, 0.5442], ["O", 0.2231, 0.1265, 0.4486], ["Be", 0.6822, 0.9553, 0.6863], ["O", 0.3286, 0.3165, 0.0982], ["Al", 0.7546, 0.1914, 0.5922], ["Be", 0.0765, 0.1332, 0.8473], ["Al", 0.1245, 0.204, 0.1093], ["Be", 0.6023, 0.1486, 0.4461], ["Al", 0.9778, 0.8712, 0.296], ["O", 0.3913, 0.5248, 0.0811], ["Be", 0.0338, 0.8627, 0.8402], ["O", 0.691, 0.0877, 0.6897], ["O", 0.0219, 0.99, 0.8899], ["O", 0.9524, 0.9468, 0.1624], ["O", 0.1044, 0.1571, 0.7059], ["O", 0.9763, 0.1447, 0.0807], ["O", 0.7749, 0.2768, 0.0294], ["O", 0.3379, 0.6419, 0.8162], ["O", 0.6107, 0.9131, 0.317], ["Al", 0.7828, 0.7564, 0.8034], ["Be", 0.9373, 0.0858, 0.2083], ["O", 0.3559, 0.1884, 0.6108], ["O", 0.5117, 0.7146, 0.7111], ["Be", 0.5564, 0.7368, 0.053], ["O", 0.7339, 0.5764, 0.2908], ["Al", 0.0884, 0.4833, 0.9962], ["O", 0.2904, 0.7806, 0.664], ["O", 0.2324, 0.8823, 0.045], ["O", 0.8861, 0.5424, 0.7063], ["O", 0.7817, 0.6545, 0.92], ["O", 0.5576, 0.2714, 0.749], ["O", 0.4415, 0.439, 0.8072], ["O", 0.5181, 0.443, 0.4564], ["O", 0.036, 0.3882, 0.6441], ["O", 0.2351, 0.7053, 0.2226], ["O", 0.9358, 0.7725, 0.8339], ["Be", 0.463, 0.399, 0.0995], ["O", 0.3489, 0.8768, 0.4129], ["Be", 0.6716, 0.5736, 0.9436], ["O", 0.2262, 0.4262, 0.9328], ["Al", 0.8932, 0.5976, 0.3357], ["Al", 0.3736, 0.6239, 0.2009], ["Be", 0.2257, 0.7976, 0.3305], ["O", 0.0059, 0.1083, 0.3256], ["O", 0.6427, 0.2638, 0.5089], ["O", 0.5912, 0.1083, 0.1204], ["Al", 0.7142, 0.9225, 0.4298], ["O", 0.7464, 0.7024, 0.6671], ["O", 0.1574, 0.8112, 0.8237], ["O", 0.6523, 0.8872, 0.5709], ["O", 0.7197, 0.0788, 0.4563], ["O", 0.1735, 0.4998, 0.1342], ["Be", 0.4451, 0.9585, 0.3602], ["Al", 0.0892, 0.6344, 0.187], ["Al", 0.9347, 0.6369, 0.92], ["O", 0.5826, 0.0888, 0.8906], ["Be", 0.283, 0.4516, 0.0661], ["O", 0.8155, 0.2947, 0.6964], ["Al", 0.4956, 0.1723, 0.9929], ["Al", 0.8217, 0.5954, 0.5716], ["Al", 0.367, 0.1919, 0.4508], ["O", 0.5287, 0.4202, 0.2221], ["O", 0.0268, 0.3544, 0.0636], ["O", 0.987, 0.4931, 0.8801], ["Be", 0.2256, 0.893, 0.9177], ["Al", 0.3992, 0.2939, 0.7292], ["Be", 0.6101, 0.1527, 0.7752], ["O", 0.3742, 0.5961, 0.5639], ["Al", 0.7676, 0.4372, 0.7258], ["O", 0.3796, 0.0753, 0.0203], ["Be", 0.452, 0.4155, 0.34], ["Be", 0.0293, 0.4568, 0.5159], ["Be", 0.3041, 0.0988, 0.9054], ["O", 0.162, 0.4747, 0.4968], ["Al", 0.5616, 0.9616, 0.1787], ["Be", 0.0772, 0.4112, 0.2014], ["O", 0.1968, 0.9588, 0.6101], ["Be", 0.6888, 0.6538, 0.3932], ["Be", 0.3856, 0.6812, 0.669], ["O", 0.2702, 0.3781, 0.6963], ["O", 0.8111, 0.13, 0.2462], ["O", 0.8684, 0.932, 0.3934]]}, "structure_after_r2scan": {"lattice_angstrom": [[11.423, -0.121, 0.037], [-0.121, 11.355, -0.161], [0.037, -0.161, 11.375]], "sites_fractional": [["O", 0.2838, 0.9868, 0.8305], ["Al", 0.2119, 0.1121, 0.6062], ["O", 0.6851, 0.5037, 0.0621], ["O", 0.1238, 0.9025, 0.3311], ["Al", 0.9699, 0.2457, 0.6855], ["O", 0.4142, 0.9646, 0.219], ["Al", 0.2627, 0.5842, 0.4555], ["Al", 0.921, 0.2693, 0.9877], ["Be", 0.6216, 0.3979, 0.5198], ["O", 0.6803, 0.4436, 0.8579], ["Be", 0.2419, 0.9021, 0.7294], ["O", 0.7081, 0.8903, 0.81], ["O", 0.4795, 0.0965, 0.4144], ["O", 0.9761, 0.7185, 0.2717], ["Be", 0.0152, 0.5022, 0.7425], ["O", 0.3555, 0.2252, 0.8618], ["Be", 0.4805, 0.5703, 0.4766], ["Be", 0.2165, 0.6944, 0.7618], ["Be", 0.4803, 0.6605, 0.833], ["O", 0.0357, 0.6366, 0.0394], ["Al", 0.2599, 0.8408, 0.5274], ["O", 0.1942, 0.7216, 0.4484], ["Al", 0.3054, 0.9914, 0.1182], ["O", 0.3604, 0.302, 0.3398], ["Be", 0.5528, 0.3763, 0.8462], ["O", 0.2005, 0.0857, 0.1864], ["O", 0.1442, 0.2973, 0.2316], ["O", 0.0021, 0.5097, 0.2557], ["Al", 0.6201, 0.7371, 0.603], ["O", 0.5917, 0.8743, 0.0493], ["O", 0.5442, 0.324, 0.9979], ["O", 0.9242, 0.5138, 0.4734], ["Al", 0.9381, 0.999, 0.0179], ["Be", 0.2674, 0.2875, 0.9482], ["O", 0.5614, 0.6614, 0.9384], ["Be", 0.1732, 0.442, 0.6324], ["O", 0.7859, 0.0284, 0.0112], ["Al", 0.7414, 0.1487, 0.1163], ["Al", 0.6203, 0.544, 0.1932], ["O", 0.1512, 0.5674, 0.7314], ["Al", 0.1466, 0.0566, 0.3296], ["Be", 0.2798, 0.3036, 0.2316], ["O", 0.582, 0.6674, 0.4679], ["Al", 0.8691, 0.0966, 0.4036], ["Al", 0.6604, 0.9651, 0.9398], ["Be", 0.6798, 0.3791, 0.0027], ["O", 0.8104, 0.6901, 0.452], ["O", 0.7035, 0.482, 0.5939], ["O", 0.9629, 0.2194, 0.8496], ["O", 0.5283, 0.6772, 0.1768], ["O", 0.1706, 0.1803, 0.9574], ["Al", 0.298, 0.4927, 0.8042], ["O", 0.3673, 0.5506, 0.3393], ["O", 0.9028, 0.167, 0.5462], ["O", 0.2205, 0.1255, 0.4467], ["Be", 0.6872, 0.9548, 0.6876], ["O", 0.3256, 0.3204, 0.0968], ["Al", 0.7523, 0.1919, 0.5936], ["Be", 0.0734, 0.1333, 0.8464], ["Al", 0.1238, 0.1991, 0.1085], ["Be", 0.6004, 0.1502, 0.4468], ["Al", 0.973, 0.87, 0.2927], ["O", 0.3909, 0.5269, 0.0788], ["Be", 0.038, 0.8626, 0.8417], ["O", 0.6895, 0.0878, 0.6912], ["O", 0.0228, 0.9906, 0.8901], ["O", 0.9495, 0.9449, 0.1594], ["O", 0.1022, 0.1564, 0.7047], ["O", 0.9738, 0.1451, 0.0821], ["O", 0.7732, 0.2766, 0.0327], ["O", 0.3404, 0.6444, 0.8142], ["O", 0.6033, 0.915, 0.3179], ["Al", 0.7861, 0.7563, 0.8073], ["Be", 0.9357, 0.0847, 0.209], ["O", 0.3531, 0.1905, 0.607], ["O", 0.5169, 0.713, 0.7115], ["Be", 0.5563, 0.7358, 0.0533], ["O", 0.7355, 0.5728, 0.2909], ["Al", 0.0872, 0.4847, 0.9952], ["O", 0.2985, 0.7848, 0.6637], ["O", 0.242, 0.8777, 0.0409], ["O", 0.8878, 0.5421, 0.7076], ["O", 0.7826, 0.6541, 0.9214], ["O", 0.5533, 0.2681, 0.7508], ["O", 0.4433, 0.441, 0.8109], ["O", 0.5175, 0.4416, 0.4557], ["O", 0.0377, 0.3872, 0.6449], ["O", 0.2366, 0.7056, 0.224], ["O", 0.9379, 0.7732, 0.8416], ["Be", 0.4587, 0.4011, 0.0981], ["O", 0.3456, 0.8794, 0.4086], ["Be", 0.672, 0.572, 0.9445], ["O", 0.2244, 0.4273, 0.9308], ["Al", 0.8957, 0.5933, 0.3388], ["Al", 0.3738, 0.6252, 0.2016], ["Be", 0.2235, 0.7991, 0.3312], ["O", 0.0048, 0.1058, 0.326], ["O", 0.6421, 0.2649, 0.5126], ["O", 0.5926, 0.1091, 0.1244], ["Al", 0.7084, 0.9252, 0.4283], ["O", 0.7524, 0.7028, 0.6689], ["O", 0.1595, 0.8112, 0.8205], ["O", 0.658, 0.8853, 0.5711], ["O", 0.7166, 0.0806, 0.4567], ["O", 0.1725, 0.5013, 0.1324], ["Be", 0.4432, 0.9613, 0.3575], ["Al", 0.0896, 0.6336, 0.1897], ["Al", 0.9352, 0.6373, 0.9237], ["O", 0.582, 0.0874, 0.8928], ["Be", 0.2812, 0.4532, 0.0647], ["O", 0.8164, 0.2959, 0.6983], ["Al", 0.5025, 0.1703, 0.0019], ["Al", 0.8255, 0.5913, 0.574], ["Al", 0.3642, 0.1938, 0.4477], ["O", 0.5252, 0.4229, 0.2201], ["O", 0.0219, 0.3587, 0.0625], ["O", 0.9874, 0.494, 0.8793], ["Be", 0.2348, 0.8897, 0.9147], ["Al", 0.3971, 0.2947, 0.7274], ["Be", 0.6062, 0.151, 0.7766], ["O", 0.3754, 0.5997, 0.5607], ["Al", 0.7677, 0.4373, 0.7276], ["O", 0.3773, 0.0846, 0.0209], ["Be", 0.4498, 0.4157, 0.3382], ["Be", 0.0302, 0.4527, 0.5162], ["Be", 0.306, 0.1017, 0.9029], ["O", 0.1621, 0.4758, 0.4971], ["Al", 0.5609, 0.9617, 0.1794], ["Be", 0.0751, 0.4101, 0.1971], ["O", 0.1999, 0.9586, 0.6109], ["Be", 0.6953, 0.648, 0.3972], ["Be", 0.3899, 0.6847, 0.6683], ["O", 0.2744, 0.3841, 0.6909], ["O", 0.8117, 0.1305, 0.2487], ["O", 0.8613, 0.9311, 0.3887]]}, "run_times": ["r²SCAN and HSE06 on the channel in our DFT code, 2 runs (3 to 12 atoms): 8 to 30 s each on 16 vCPUs (AMD EPYC, Intel Xeon).", "melt, quench and vibrations of the glass with PET-MAD, 6 runs (135 atoms): 2,128 to 3,064 s each on 4 vCPUs (AMD EPYC).", "r²SCAN relaxation of the glass in our DFT code, 6 runs (135 atoms): 170 to 282 s each on 16 vCPUs (AMD EPYC, Intel Xeon).", "levels of the glass in our DFT code, once with HSE06 and twice with dielectric-dependent PBE0, 6 runs (135 atoms): 142 to 281 s each on 16 vCPUs (AMD EPYC, Intel Xeon).", "melt and quench of the film with PET-MAD, 16 runs (156 atoms): 2,187 to 2,995 s each on 4 vCPUs (AMD EPYC).", "relaxation of the sheet on the film with PET-MAD and D3, 16 runs (192 atoms): 535 to 878 s each on 4 vCPUs (AMD EPYC).", "r²SCAN+rVV10 relaxation of the stack in our DFT code, 16 runs (192 atoms): 55 to 105 s each on 16 vCPUs (AMD EPYC, Intel Xeon)."]}